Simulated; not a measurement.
{"formula": "Ag3Sn2Si3P6", "space_group": "I-43m", "property": "self-trapping of a carrier as a small polaron", "of": {"carrier": "electron"}, "method": {"name": "r²SCAN supercell at one k-point, searched from several distortions in PBEsol, with the carrier's self-interaction avoided by taking its energy from an orbital of the distorted, neutral cell and its forces from a run with a twentieth of it", "program": "VASP 6.6.1, with our DFT code for the permittivities", "known_error": "In 34 cases in oxides and halides, of which only three were free holes, it agreed with measurement on whether a carrier traps itself."}, "notes": ["A starting distortion around a single atom was calculated for Sn, Ag and Si, and for no other element.", "The values leave out spin–orbit coupling."], "caution": "The crystal's structure or ground state is in some doubt; see the notes after the results.", "structure": {"cell": {"a": 10.407}, "sites": [["Ag", "12e", 0.1966, 0, 0], ["Sn", "8c", 0.2053, 0.2053, 0.2053], ["Si", "12d", 0.25, 0.5, 0], ["P", "24g", 0.1257, 0.1257, 0.6266]], "relaxed_in": "r²SCAN", "starting_structure": "a measured one from the Crystallography Open Database"}, "values": {"trapping_energy_eV": 0.0}, "ground_state": {"method": "r²SCAN", "program": "our DFT code", "energy_above_hull_meV_per_atom": 0, "magnetic_order": "none"}, "notes_on_the_results": {"notes": ["The supercell has 56 atoms, and its images lie 10.4 Å apart. In that cell, at one mean-value k-point, away from Γ, VASP relaxed four starting distortions with PBEsol, in which none bound the electron, and then the likeliest of them with r²SCAN. In r²SCAN, at that k-point, the undistorted cell's lowest empty orbital is 32% on Sn, 27% on P, 23% on Ag and 18% on Si, counting only what lies within spheres about the atoms, which would miss much of it if it is s-like.", "No self-trapped electron was found. From the likeliest starting structure it spread too far to count as localised in both functionals, even when the forces that it exerts on the atoms were artificially increased. So the trapping energy is given as 0. A large polaron, wider than the cell, isn't ruled out.", "The remaining notes are on the crystal's structure and ground state.", "In r²SCAN, a gap as narrow as this crystal's is often half the real one, or less."]}, "run_times": {"this_property": ["Our DFT code, r²SCAN single point (28 atoms, 3×3×3 k-mesh): 10 s on 4 vCPUs (Intel Xeon 6975P-C).", "Our DFT code, r²SCAN DFPT permittivity and Born charges with their ground state (28 atoms, 3×3×3 k-mesh): 5.4 min on 16 vCPUs (AMD EPYC).", "Our DFT code, r²SCAN DFPT Γ-point phonons with their ground state (28 atoms, 3×3×3 k-mesh): 3.0 min on one H100 GPU."]}}